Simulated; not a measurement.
{"series": "Na through monolayer 1H-MoS₂ with no defect, under biaxial tension", "what_changes": "the strain", "about": "These values are gathered from the members' own records, and the series may have further members that aren't given here. A pair of members is compared in the methods that have both. The methods disagree on it if two put it in opposite orders, each by more than any stated margin, and it's otherwise too close to tell if one is within that margin. Signs are counted likewise. A percentage is null where the mean size is within the margin. Agreement between methods doesn't show that they're right.", "quantities": [{"quantity": "the barrier for one neutral atom to pass through, from where it lands on the upper face (0 where it falls into the opening; a low one can hide a deep trap, as it leaves out the energy to get away), in eV", "methods_and_checks": ["Plane-wave PAW DFT in our DFT code, on a neutral, free-standing sheet. r²SCAN+rVV10 (in TaS₂ and NbS₂, rev-vdW-DF2) relaxed the minima and paths, which the learned potential PET-MAD-S 1.6 proposed, and the other functionals are single points at its structures. The barriers are unchecked, as we found no measured one for a metal's passage through a known opening. Against related measurements, mostly on supported sheets or bulk crystals, r²SCAN+rVV10 missed two of our marks. Taking a top under the free atom's energy plus 0.3 eV as passable, it gave 4 of 5 reported outcomes (3 of them inferred with DFT's help), but not the only one that was blocked, Au at bilayer silica. For K on graphene it gave a binding 46% (0.46 eV) stronger, and a height just over 7% lower, than those on graphite, against marks of 25% and 7%. It met our marks on 6 bond lengths in graphene's holes (1.2% off on average; 4 are EXAFS fits of N-doped carbon powders) and on adatoms' sites and magnetism (5 of 6 right, but not Co's site). The search can miss a lower path or minimum. A second one, with other random starts and twice the effort, moved 5 of 58 random cases' barriers by over 0.1 eV: one down by 0.4 eV (53%), and four up by 8 to 14%. Another learned potential led DFT to a barrier over 0.1 eV lower in 2 of 27 (by 4 to 5%), and to such a deeper minimum in 1 of 28 (by 7% of its binding). Cells about twice as large moved 10 barriers by 0.05 eV on average (1.5% of their mean, but 45% of the smallest), and their binding energies by up to 7%, though the cases that depend most on the k-mesh weren't among them. In 4 cases VASP, on the same structures, differed by up to 0.02 eV in the barrier (at most 8%) and up to 0.13 eV in the binding energy (29% of that one)."], "members": [{"member": "0%", "r²SCAN+rVV10": 8.12, "HSE06+rVV10": 7.9, "rev-vdW-DF2": 7.98, "RPBE": 8.15}, {"member": "2%", "r²SCAN+rVV10": 6.87, "HSE06+rVV10": 6.54, "rev-vdW-DF2": 6.77, "RPBE": 6.93}, {"member": "4%", "r²SCAN+rVV10": 5.62, "HSE06+rVV10": 5.15, "rev-vdW-DF2": 5.58, "RPBE": 5.74}, {"member": "6%", "r²SCAN+rVV10": 4.37, "HSE06+rVV10": 3.82, "rev-vdW-DF2": 4.38, "RPBE": 4.53}], "agreement": {"margin": 0.1, "all methods": {"on_each_member's_sign": {"agree": 4, "disagree": 0}, "on_each_pair's_order": {"agree": 6, "disagree": 0}}, "HSE06+rVV10 against r²SCAN+rVV10": {"on_each_member's_sign": {"agree": 4, "disagree": 0}, "on_each_pair's_order": {"agree": 6, "disagree": 0}, "mean_difference": -0.392, "mean_absolute_difference_as_percent_of_the_mean_size": 6.3, "mean_absolute_difference_in_changes_between_members_as_percent_of_their_mean_size": 9.0}, "rev-vdW-DF2 against r²SCAN+rVV10": {"on_each_member's_sign": {"agree": 4, "disagree": 0}, "on_each_pair's_order": {"agree": 6, "disagree": 0}, "mean_difference": -0.0675, "mean_absolute_difference_as_percent_of_the_mean_size": 1.2, "mean_absolute_difference_in_changes_between_members_as_percent_of_their_mean_size": 4.1}, "RPBE against r²SCAN+rVV10": {"on_each_member's_sign": {"agree": 4, "disagree": 0}, "on_each_pair's_order": {"agree": 6, "disagree": 0}, "mean_difference": 0.0925, "mean_absolute_difference_as_percent_of_the_mean_size": 1.5, "mean_absolute_difference_in_changes_between_members_as_percent_of_their_mean_size": 3.6}}}, {"quantity": "the atom's binding energy in the deepest minimum that was found at the opening with the sheet's atoms in their places, from the free atom (positive where it binds), in eV", "methods_and_checks": ["Plane-wave PAW DFT in our DFT code, on a neutral, free-standing sheet. r²SCAN+rVV10 (in TaS₂ and NbS₂, rev-vdW-DF2) relaxed the minima and paths, which the learned potential PET-MAD-S 1.6 proposed, and the other functionals are single points at its structures. The barriers are unchecked, as we found no measured one for a metal's passage through a known opening. Against related measurements, mostly on supported sheets or bulk crystals, r²SCAN+rVV10 missed two of our marks. Taking a top under the free atom's energy plus 0.3 eV as passable, it gave 4 of 5 reported outcomes (3 of them inferred with DFT's help), but not the only one that was blocked, Au at bilayer silica. For K on graphene it gave a binding 46% (0.46 eV) stronger, and a height just over 7% lower, than those on graphite, against marks of 25% and 7%. It met our marks on 6 bond lengths in graphene's holes (1.2% off on average; 4 are EXAFS fits of N-doped carbon powders) and on adatoms' sites and magnetism (5 of 6 right, but not Co's site). The search can miss a lower path or minimum. A second one, with other random starts and twice the effort, moved 5 of 58 random cases' barriers by over 0.1 eV: one down by 0.4 eV (53%), and four up by 8 to 14%. Another learned potential led DFT to a barrier over 0.1 eV lower in 2 of 27 (by 4 to 5%), and to such a deeper minimum in 1 of 28 (by 7% of its binding). Cells about twice as large moved 10 barriers by 0.05 eV on average (1.5% of their mean, but 45% of the smallest), and their binding energies by up to 7%, though the cases that depend most on the k-mesh weren't among them. In 4 cases VASP, on the same structures, differed by up to 0.02 eV in the barrier (at most 8%) and up to 0.13 eV in the binding energy (29% of that one)."], "members": [{"member": "0%", "r²SCAN+rVV10": 1.5, "HSE06+rVV10": 1.46, "rev-vdW-DF2": 1.19, "RPBE": 0.87}, {"member": "2%", "r²SCAN+rVV10": 1.83, "HSE06+rVV10": 1.83, "rev-vdW-DF2": 1.5, "RPBE": 1.18}, {"member": "4%", "r²SCAN+rVV10": 2.13, "HSE06+rVV10": 2.18, "rev-vdW-DF2": 1.79, "RPBE": 1.48}, {"member": "6%", "r²SCAN+rVV10": 2.42, "HSE06+rVV10": 2.55, "rev-vdW-DF2": 2.03, "RPBE": 1.73}], "agreement": {"margin": 0.1, "all methods": {"on_each_member's_sign": {"agree": 4, "disagree": 0}, "on_each_pair's_order": {"agree": 6, "disagree": 0}}, "HSE06+rVV10 against r²SCAN+rVV10": {"on_each_member's_sign": {"agree": 4, "disagree": 0}, "on_each_pair's_order": {"agree": 6, "disagree": 0}, "mean_difference": 0.035, "mean_absolute_difference_as_percent_of_the_mean_size": 2.8, "mean_absolute_difference_in_changes_between_members_as_percent_of_their_mean_size": 18.3}, "rev-vdW-DF2 against r²SCAN+rVV10": {"on_each_member's_sign": {"agree": 4, "disagree": 0}, "on_each_pair's_order": {"agree": 6, "disagree": 0}, "mean_difference": -0.343, "mean_absolute_difference_as_percent_of_the_mean_size": 17.4, "mean_absolute_difference_in_changes_between_members_as_percent_of_their_mean_size": 8.2}, "RPBE against r²SCAN+rVV10": {"on_each_member's_sign": {"agree": 4, "disagree": 0}, "on_each_pair's_order": {"agree": 6, "disagree": 0}, "mean_difference": -0.655, "mean_absolute_difference_as_percent_of_the_mean_size": 33.2, "mean_absolute_difference_in_changes_between_members_as_percent_of_their_mean_size": 5.9}}}]}